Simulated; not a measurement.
{"formula": "Sn2TeS3", "space_group": "C2/m", "property": "relaxed structure and formation energy", "method": {"name": "r²SCAN+rVV10", "program": "dft", "known_error": "On layered crystals in our tests, it missed measured formation enthalpies by 0.08 eV per atom and volumes by 1.9% on average. Its competing phases and elements may have used one too. Put on one zero, their energies agreed within 0.13 meV per atom in nine of ten, but about one magnetic run in fifty ended in another state."}, "notes": ["A learned potential took the relaxation's first steps, and DFT finished it. No distortion of lower symmetry was looked for, except any that an order of spins or orbitals brings, so the crystal may be unstable against one.", "The values with spin–orbit coupling rest on a further run, with no atom moved. All the others leave it out.", "The hull is built from a list of measured and predicted phases of these elements, in the same method. Most of those were relaxed by a learned potential and then loosely by DFT, which in a few left the potential's cell as it was.", "A label such as Sn1 counts that element's sites, in the structure's order.", "The formation energy is relative to grey Sn, trigonal Te and orthorhombic S₈.", "Our list of phases has no other structure of this formula, so none was compared.", "Without spin–orbit coupling, a narrow gap in r²SCAN+rVV10 of a compound of Sb, Te, Hg or Tl can be too wide as well as too narrow."], "caution": "Some of these results are doubtful; see the notes after them.", "structure": {"cell": {"a": 12.514, "b": 7.539, "c": 9.026, "beta": 133.59}, "sites": [["Sn", "4g", 0, 0.2456, 0], ["Sn", "4i", 0.2509, 0, 0.4963], ["Te", "4i", 0.4339, 0, 0.1658], ["S", "4i", 0.0287, 0, 0.8306], ["S", "8j", 0.2196, 0.2469, 0.6673]], "relaxed_in": "r²SCAN+rVV10", "before_relaxation": {"source": "a calculated one from the Open Quantum Materials Database", "space_group": "P-1", "cell": {"a": 7.172, "b": 7.604, "c": 7.607, "alpha": 60.05, "beta": 87.28, "gamma": 71.81}, "sites": [["Sn", "2i", 0.0006, 0.2521, 0.4964], ["Sn", "2i", 0.0008, 0.2545, 0.9995], ["Te", "2i", 0.2794, 0.9805, 0.8715], ["S", "2i", 0.213, 0.0059, 0.3624], ["S", "2i", 0.213, 0.5065, 0.3619], ["S", "2i", 0.2146, 0.5057, 0.8632]]}}, "values": {"formation_energy_eV_per_atom": -0.4, "energy_above_hull_meV_per_atom": 40, "cohesive_energy_eV_per_atom": 3.51, "band_gap_eV": 0.67, "gap_is_direct": false, "least_direct_gap_eV": 0.83, "density_g_per_cm3": 4.97, "volume_Å3_per_atom": 25.7, "magnetic_order": "none", "formation_energy_with_spin_orbit_eV_per_atom": -0.395, "band_gap_with_spin_orbit_eV": 0.66, "least_direct_gap_with_spin_orbit_eV": 0.79, "dimensions_of_bonding": 2, "is_polar": false, "nearest_neighbours_Å": {"Sn–S": 2.58, "Sn–Te": 2.88}, "neighbours": {"Sn1": "4 S (2 at 2.58 and 2 at 2.61 Å) and 2 Te at 2.88 Å [SnS₄Te₂ octahedron, angles 87 to 97°]", "Sn2": "5 S (3 at 2.59 and 2 at 2.61 Å) and 1 Te at 2.88 Å [SnS₅Te octahedron, angles 87 to 95°]", "Te": "3 Sn at 2.88 Å", "S1": "3 Sn (2 at 2.58 and 1 at 2.59 Å)", "S2": "3 Sn (1 at 2.59 and 2 at 2.61 Å)"}, "shortest_distances_of_other_pairs_Å": {"Sn–Sn": 3.7}, "lowest_mixture_of_other_formulas": [{"formula": "SnS2", "space_group": "P-3m1", "share_of_atoms": 0.75, "formation_energy_eV_per_atom": -0.521, "structure_is_from": "the Materials Project"}, {"formula": "Sn3Te4", "space_group": "R-3m", "share_of_atoms": 0.194, "formation_energy_eV_per_atom": -0.252, "structure_is_from": "Alexandria"}, {"formula": "Te", "share_of_atoms": 0.056}], "energy_above_that_mixture_meV_per_atom": 40}, "notes_on_the_results": {"notes": ["With a gap as narrow as this crystal's, r²SCAN+rVV10 can put the wrong valley lowest, as it does in Ge.", "The crystal's relaxation moved far from the starting structure.", "The crystal's relaxation began in space group P-1 with 12 atoms in the primitive cell, and ended within 0.03 Å of the higher symmetry of space group C2/m.", "Through its 2 Te and 4 S, Sn1 shares edges with 6 Sn. Through its 1 Te and 5 S, Sn2 shares edges with 6 Sn.", "The strongest bonds, judged by their lengths, form layers, and the shortest contact between those is Te–S at 3.69 Å.", "No moments survive from a start with parallel spins.", "The band gap is indirect, from the zone-boundary point k = (0, 0, 0.5) to a point near k = (0.47, 0, −0.26). The least direct gap lies at a point near k = (0.42, 0, −0.26). Here k is in the reciprocal axes of the conventional cell."]}, "run_times": {"relaxation_and_ground_state": ["The learned potential PET-MAD, first guess at the structure, which DFT may not use (12 atoms): 11 s on 4 vCPUs (AMD EPYC).", "r²SCAN+rVV10 single point, 2 runs (12 atoms): 9 s (36 k-points, spin-polarised) and 9 s (4×4×4 k-mesh) on 16 vCPUs (AMD EPYC).", "r²SCAN+rVV10 relaxation, 3 runs (12 atoms): from 12 s (4×4×4 k-mesh, 2 steps) to 26 s (4×4×4 k-mesh, 10 steps) on 16 vCPUs (AMD EPYC), summing to 50 s.", "r²SCAN+rVV10 single point with band energies, 2 runs (12 atoms, 80 k-points): 12 s (bands at 53 k-points) and 19 s (bands at 247 k-points) on 16 vCPUs (AMD EPYC).", "r²SCAN+rVV10+SOC single point with band energies (12 atoms, 4×4×4 k-mesh, bands at 14 k-points): 25 s on 16 vCPUs (AMD EPYC).", "Together these used 34 vCPU-minutes."]}}